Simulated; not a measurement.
{"formula": "KNpF6", "space_group": "Fm-3m", "property": "band gap", "method": {"name": "HSE06, without phonons or spin–orbit coupling", "program": "dft", "known_error": "We have no test on such magnets, and in our tests on four magnetic dioxides of actinides HSE06 missed the measured gap by 0.3 eV on average."}, "notes": ["Spin–orbit coupling, which is left out, splits a partly filled f shell, and may change this gap markedly.", "The remaining notes are on the crystal's structure and ground state.", "A partly filled 5f shell has several states in r²SCAN, and a calculation can end in one that is up to 0.1 eV per atom above the lowest, with another gap and another ranking of the magnetic orders.", "The ground state's moments on neptunium are the spins alone, without the orbital moments that spin–orbit coupling brings. The real moments on neptunium, and their order, may be quite different, or they may vanish.", "r²SCAN puts the filled 5f levels of neptunium too high and the empty ones too low, so the real gap may be much wider than r²SCAN's, as it was by 1.5 to 2 eV in our tests of three dioxides.", "r²SCAN can choose the wrong magnetic order, or give one to a crystal that really has none."], "caution": "Some of these results are doubtful; see the notes after them.", "values": {"band_gap_eV": 3.53, "gap_type": "direct", "valence_top_at": "L", "conduction_bottom_at": "L", "least_direct_gap_eV": 3.53, "band_gap_with_spin_orbit_eV": null}, "structure": {"cell": {"a": 9.419}, "sites": [["K", "4a", 0, 0, 0], ["Np", "4b", 0.5, 0.5, 0.5], ["F", "24e", 0.2804, 0, 0]], "relaxed_in": "r²SCAN", "starting_structure": "a calculated one, made by putting other elements into a structure from the Materials Project or the Crystallography Open Database and relaxing it with the learned potential PET-OMat"}, "ground_state": {"method": "r²SCAN", "program": "dft", "energy_above_hull_meV_per_atom": 5, "band_gap_eV": 1.33, "band_gap_with_spin_orbit_eV": 1.15, "magnetic_order": "ferromagnetic", "kind_of_order_is_decided_in_this_method": false}, "notes_on_the_results": {"notes": ["Both edges belong to the majority spin.", "HSE06's state is the lower of two that were found with the d or f orbitals filled differently, by 74 meV per atom.", "HSE06 with spin–orbit coupling isn't set up here for magnets. The change that the coupling makes in r²SCAN would leave a gap of 3.36 eV, but what it does to this partly filled shell there needn't hold in HSE06.", "The remaining notes are on the crystal's structure and ground state.", "The magnetic order is undecided, since the lowest states are too close to rank with confidence.", "A distortion to a lower symmetry strains the crystal by up to 2.6%, which is averaged out in the structure that is given."]}, "run_times": {"this_property": ["HSE06 single point with band energies, 2 runs (8 atoms, 50 k-points, bands at 2 k-points, spin-polarised): 2.3 to 4.7 min each on 16 vCPUs (Intel Xeon).", "PBEsol+U single point, 2 runs (8 atoms, 16 k-points, spin-polarised): 6 to 9 s each on 4 vCPUs (Intel Xeon).", "PBEsol+U search for the lowest filling of the orbitals (8 atoms, 16 k-points, spin-polarised, light settings): 56 s on 4 vCPUs (Intel Xeon).", "Together these used 1.9 vCPU-hours."]}}